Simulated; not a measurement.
{"formula": "CaPdP", "space_group": "P-6m2", "property": "relaxed structure and formation energy", "method": {"name": "r²SCAN", "program": "dft", "known_error": "On compounds other than oxides and halides in our tests, it missed measured formation enthalpies by 0.06 eV per atom and volumes by 1.6% on average. Its competing phases and elements may have used any of our builds. Put on one zero, their energies agreed within 0.13 meV per atom in nine of ten, but about one magnetic run in fifty ended in another state."}, "notes": ["A learned potential took the relaxation's first steps, and DFT finished it. No distortion of lower symmetry was looked for, except any that an order of spins or orbitals brings, so the crystal may be unstable against one.", "The hull is built from a list of measured and predicted phases of these elements, in the same method. Most of those were relaxed by a learned potential and then loosely by DFT, which in a few left the potential's cell as it was.", "In our tests the cohesive energies of 22 transition metals missed by 0.4 eV per atom on average, and a compound carries its elements' errors in proportion.", "The states at the Fermi level are averaged over about 0.1 eV.", "A label such as Ca1 counts that element's sites, in the structure's order.", "The formation energy is relative to fcc Ca, fcc Pd (ferromagnetic in r²SCAN, unlike the real metal; the moments lower that metal by about 10 meV per Pd atom) and black P (measured enthalpies usually start from red P or else from white P, which lies higher)."], "structure": {"cell": {"a": 4.07, "c": 12.448}, "sites": [["Ca", "1a", 0, 0, 0], ["Ca", "2g", 0, 0, 0.3337], ["Pd", "1d", "1/3", "2/3", 0.5], ["Pd", "2i", "2/3", "1/3", 0.1662], ["P", "1f", "2/3", "1/3", 0.5], ["P", "2h", "1/3", "2/3", 0.1663]], "relaxed_in": "r²SCAN", "before_relaxation": {"source": "a calculated one from the Alexandria database", "space_group": "P-6m2", "cell": {"a": 4.082, "c": 12.623}, "sites": [["Ca", "1a", 0, 0, 0], ["Ca", "2g", 0, 0, 0.3337], ["Pd", "1d", "1/3", "2/3", 0.5], ["Pd", "2i", "2/3", "1/3", 0.1654], ["P", "1f", "2/3", "1/3", 0.5], ["P", "2h", "1/3", "2/3", 0.168]]}}, "values": {"formation_energy_eV_per_atom": -1.121, "energy_above_hull_meV_per_atom": 11, "cohesive_energy_eV_per_atom": 4.31, "band_gap_eV": 0.0, "states_at_fermi_level_per_eV_per_atom": 0.47, "unenhanced_sommerfeld_coefficient_mJ_per_K2_per_mol_of_atoms": 1.1, "density_g_per_cm3": 4.95, "volume_Å3_per_atom": 19.84, "magnetic_order": "none", "dimensions_of_bonding": 3, "is_polar": false, "nearest_neighbours_Å": {"Pd–P": 2.35, "Ca–P": 3.13, "Ca–Pd": 3.13}, "neighbours": {"Ca1": "6 Pd at 3.13 Å and 6 P at 3.13 Å [CaP₆ trigonal prism]", "Ca2": "6 P (3 at 3.13 and 3 at 3.14 Å) and 6 Pd (3 at 3.13 and 3 at 3.14 Å) [CaP₆ octahedron, angles 81 to 99°]", "Pd1": "3 P at 2.35 Å [PdP₃ trigonal plane]", "Pd2": "3 P at 2.35 Å and 6 Ca (3 at 3.13 and 3 at 3.14 Å) [PdP₃ trigonal plane]", "P1": "3 Pd at 2.35 Å and 6 Ca at 3.13 Å", "P2": "3 Pd at 2.35 Å and 6 Ca (3 at 3.13 and 3 at 3.14 Å)"}, "lowest_mixture_of_other_formulas": [{"formula": "Ca5Pd6P6", "space_group": "Pmma", "share_of_atoms": 0.735, "formation_energy_eV_per_atom": -1.083, "structure_is_from": "the Materials Project"}, {"formula": "Ca3P2", "space_group": "C2/m", "share_of_atoms": 0.154, "formation_energy_eV_per_atom": -1.334, "structure_is_from": "OQMD"}, {"formula": "Ca2Pd6P", "space_group": "R-3m", "share_of_atoms": 0.111, "formation_energy_eV_per_atom": -0.799, "structure_is_by_analogy": true}], "energy_above_that_mixture_meV_per_atom": -31}, "notes_on_the_results": {"notes": ["Through its 6 P, each Ca shares faces with 2 Ca, edges with 6 Ca and 6 Pd, and corners with 12 Ca (Ca–P–Ca 136°) and 6 Pd. Through its 3 P, each Pd shares edges with 6 Ca, and corners with 6 Ca and 6 Pd (Pd–P–Pd 120°).", "The crystal lies 11 meV per atom above another structure of this formula, one built by analogy with a form of CaPtP, in space group Pmc2_1. That structure has a formation energy of −1.133 eV per atom and 19.8 Å³ per atom, and is listed with 12 atoms in its primitive cell. On its own mesh of k-points, that structure's gap is 0.1 eV in r²SCAN (a full calculation, which looks between those k-points, may find it up to 1 eV narrower, or closed).", "No lower state came from starting with parallel or opposed spins."]}, "run_times": {"relaxation_and_ground_state": ["The learned potential PET-MAD, first guess at the structure, which DFT may not use (9 atoms): 11 s on 4 vCPUs (Intel Xeon).", "r²SCAN single point, 11 runs (9 atoms): from 9 s (243 k-points, light settings) to 27 s (243 k-points, spin-polarised, light settings) on 4 vCPUs (Intel Xeon), summing to 3.2 min.", "r²SCAN single point, 4 runs (18 atoms, spin-polarised, light settings): from 20 s (162 k-points) to 31 s (200 k-points) on 16 vCPUs (Intel Xeon), summing to 96 s.", "r²SCAN relaxation (9 atoms, 243 k-points, 5 steps): 17 s on 4 vCPUs (Intel Xeon).", "r²SCAN relaxation (9 atoms, 576 k-points, 4 steps): 18 s on 16 vCPUs (Intel Xeon).", "r²SCAN single point with band energies (9 atoms, 400 k-points, bands at 128 k-points): 21 s on 16 vCPUs (Intel Xeon).", "Together these used 51 vCPU-minutes."]}}